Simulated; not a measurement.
{"title": "Ga in place of Al, by its depth in AlN(11-20)", "sort": "surface segregation", "process": "epitaxy on AlN from the vapour, or its doping, pretreatment or contamination", "equation": "Ga (deep) + Al (shallow) → Ga (shallow) + Al (deep)", "surface": "AlN(11-20): the unreconstructed a-plane. It is clean.", "series": [{"series": "surface segregation, as the face changes (dopant: Ga; its sublattice: cation sites; crystal: AlN; cover: none)", "what_changes": "the face", "here": "(11-20)"}, {"series": "surface segregation, as the dopant changes (its sublattice: cation sites; crystal: AlN; face: (11-20); cover: none)", "what_changes": "the dopant", "here": "Ga"}], "method": {"slab": "The slab has 8 atomic layers, and was built at the bulk's r²SCAN+rVV10 lattice constants. Its lowest layer is held, as is the underside's ending of H. The top's reconstruction and cover were chosen, and weren't tested against others. The dopant was relaxed from the lattice's sites. No other form, such as an interstitial, was searched for. For this record DFT relaxed all but the 32 held atoms of the slab's 144 (Al₆₃GaN₆₄H₁₆), in a periodic cell of 10.75 by 9.95 Å at 90° (1.07 nm²) that is 25 Å high. Any DFT that went into making the slab beforehand, as for its lattice constants, was done in our DFT code, another plane-wave PAW code.", "dft": "Plane-wave PAW DFT in VASP 6.6.1, with a cutoff of 500 eV, a 2×2 mesh of k-points shifted from Γ by 0.5 and 0.5 of a step, Gaussian smearing of 0.02 eV and a dipole correction. The PAW datasets are VASP's Al, Ga_d, H_GW and N_GW_new, whose projectors are applied in real space on slabs. Structures were converged on r²SCAN+rVV10's own forces, to 0.03 eV/Å unless a doubt says otherwise, by our optimiser, in which a learned potential only chooses the next point. Each energy is then a single point from a fresh start, with its total moment held at a whole number. Where a closed shell on a slab had orbitals that polarise easily, or a narrow gap, a start with opposed moments was tried too, and a triplet if that won, if the gap was narrow or, in r²SCAN+rVV10, if one atom had filled and empty levels close together. A molecule with a small gap was tried at other total moments. Other methods began from r²SCAN+rVV10's moments, and on a slab kept an open shell's total. The lowest state is given, and that search can miss a lower one. The values in HSE06-D3(BJ), rev-vdW-DF2 and RPBE are such single points on r²SCAN+rVV10's structures, and not those methods' own minima or saddles. RPBE has no dispersion term, so can put a state that dispersion binds, as it does a large adsorbed molecule, far too high. Short launches in RPBE start each run, seed its spins, and print the charges of r²SCAN+rVV10's orbitals, which they then hold still. Their energies and forces, of which VASP can warn, aren't used.", "search": "Each slab was relaxed by DFT from the built lattice, with no search for rebuilt forms, so a lower form may exist."}, "known_errors": ["This sort of step missed our check against measurements. Against 6 measured segregation enthalpies on Si(001) and Ge(001), r²SCAN+rVV10 was off by 0.29 eV on average (53% of their mean size), and too low in 4. On the same structures the error was 0.30 eV (53%) in HSE06-D3(BJ), 0.26 eV (47%) in rev-vdW-DF2, 0.28 eV (51%) in RPBE. Of 9 differences over 0.3 eV between those cases, r²SCAN+rVV10 had the right sign in 8, and was off by 0.39 eV (72%) on average. The references are all one laboratory's, from growth that may not have reached equilibrium, and no compound was checked. These checks, and any counts of repeated searches, are from calculations in our DFT code, another code. On our DFT code's structures for 81 cases, VASP's barriers and energies differed from that code's by a mean 0.016 eV in r²SCAN+rVV10 (1.4% of their mean size), by 0.009 eV or less in HSE06-D3(BJ) and RPBE (under 1%), and by 0.031 eV in rev-vdW-DF2 (3%). In the 38 quickest of 64 cases that were repeated whole, r²SCAN+rVV10's values differed by a median 0.013 eV (1%). But three of those searches ended with another path or site, and had values up to fourfold, or 1.5 eV, apart.", "In our DFT code, a finer k-mesh moved barriers and reaction energies by under 0.01 eV on average (under 1%), and by 0.17 eV at most.", "Segregation energies can depend more on the k-mesh than that average, where the dopant gives a carrier. A dopant can also give its carrier to the surface's own states, and its energy then needn't have levelled off by the deep reference's layer. Those tests were in our DFT code.", "Energies are electronic ones, extrapolated to no smearing, with no zero-point, thermal or entropy terms and no spin–orbit coupling. They hold for this slab and coverage, and the slab's size wasn't varied for this case."], "values": [{"quantity": "segregation energy to the top atomic layer", "definition": "The neutral slab's energy with the Ga atom there, less that with it in the fifth atomic layer, so it's negative where the shallower site is favoured. There is one Ga atom to 107 Å² of the face, so neither state is the dilute bulk's.", "eV": {"r²SCAN+rVV10": -0.29, "HSE06-D3(BJ)": -0.31, "rev-vdW-DF2": -0.34, "RPBE": -0.4}, "agreement": "The slab's 3 methods with dispersion agree on the sign, and span 0.05 eV, or 17% of r²SCAN+rVV10's value. RPBE, without dispersion, has the same sign as r²SCAN+rVV10."}, {"quantity": "segregation energy to the second atomic layer", "definition": "As for the value before, at this site.", "eV": {"r²SCAN+rVV10": 0.04, "HSE06-D3(BJ)": 0.04, "rev-vdW-DF2": 0.03, "RPBE": 0.01}, "agreement": "The slab's 3 methods with dispersion agree on the sign, and span 0.01 eV."}, {"quantity": "segregation energy to the third atomic layer", "definition": "As for the value before, at this site.", "eV": {"r²SCAN+rVV10": -0.03, "HSE06-D3(BJ)": -0.03, "rev-vdW-DF2": -0.03, "RPBE": -0.03}, "agreement": "The slab's 3 methods with dispersion agree on the sign, and span 0.00 eV."}, {"quantity": "segregation energy to the fourth atomic layer", "definition": "As for the value before, at this site.", "eV": {"r²SCAN+rVV10": 0.0, "HSE06-D3(BJ)": 0.01, "rev-vdW-DF2": 0.0, "RPBE": 0.0}, "agreement": "The slab's 3 methods with dispersion span 0.01 eV."}], "notes": ["HSE06-D3(BJ)'s exact exchange is on VASP's coarser grid (PRECFOCK = Fast). "], "states": {"about": "All of these are r²SCAN+rVV10's, unless a key names another method. An atom's number is its place in the cell, and a bonded neighbour is any atom within about 1.3 times the sum of the covalent radii, which at a saddle can be a mere contact. A slab's gap and edges are those of the whole thin slab at its k-points, surface states and underside included, so they aren't the material's own. Those points omit Γ, so they can overstate even the slab's gap, and serve only to compare states. The dipole is the whole cell's, and is positive where its positive end is on top. Bader's charges are from VASP's smooth valence density, in basins that critic2 found, and in tests lay up to 0.23 e from those of our DFT code (about 6% of Si's, and 10% of H's). ", "each": [{"state": "Ga in the top atomic layer", "formula": "Al₆₃GaN₆₄H₁₆", "forms_relaxed_by_dft": 1, "bonded_neighbours_Å": {"Ga10": "N12 1.84, N7 1.85, N24 1.92"}, "bader_charges_e": {"Ga10": 1.51}, "gap_eV": {"r²SCAN+rVV10": 3.93, "HSE06-D3(BJ)": 4.72}, "band_edges_from_the_vacuum_eV": {"r²SCAN+rVV10": {"highest_filled": -6.14, "lowest_empty": -2.21}, "HSE06-D3(BJ)": {"highest_filled": -6.64, "lowest_empty": -1.92}}, "dipole_e_Å": 0.72, "positions_Å": "N7 4.42 4.35 18.17; Ga10 6.10 5.10 18.00; N12 6.28 6.92 18.17; N24 7.18 4.38 16.58"}, {"state": "Ga in the second atomic layer", "formula": "Al₆₃GaN₆₄H₁₆", "forms_relaxed_by_dft": 1, "bonded_neighbours_Å": {"Ga22": "N4 1.91, N20 1.93, N24 1.95, N36 1.98"}, "bader_charges_e": {"Ga22": 1.6}, "gap_eV": {"r²SCAN+rVV10": 4.01, "HSE06-D3(BJ)": 4.74}, "band_edges_from_the_vacuum_eV": {"r²SCAN+rVV10": {"highest_filled": -6.11, "lowest_empty": -2.1}, "HSE06-D3(BJ)": {"highest_filled": -6.6, "lowest_empty": -1.86}}, "dipole_e_Å": 0.76, "positions_Å": "N4 6.26 1.85 18.22; N20 9.01 1.88 16.62; Ga22 7.18 2.49 16.67; N24 7.17 4.44 16.62; N36 6.26 1.89 15.02"}, {"state": "Ga in the third atomic layer", "formula": "Al₆₃GaN₆₄H₁₆", "forms_relaxed_by_dft": 1, "bonded_neighbours_Å": {"Ga42": "N56 1.93, N39 1.94, N44 1.95, N24 1.97"}, "bader_charges_e": {"Ga42": 1.59}, "gap_eV": {"r²SCAN+rVV10": 4.06, "HSE06-D3(BJ)": 4.79}, "band_edges_from_the_vacuum_eV": {"r²SCAN+rVV10": {"highest_filled": -6.13, "lowest_empty": -2.07}, "HSE06-D3(BJ)": {"highest_filled": -6.62, "lowest_empty": -1.83}}, "dipole_e_Å": 0.74, "positions_Å": "N24 7.19 4.38 16.66; N39 4.42 4.39 15.06; Ga42 6.26 5.00 15.04; N44 6.28 6.96 15.06; N56 7.19 4.38 13.46"}, {"state": "Ga in the fourth atomic layer", "formula": "Al₆₃GaN₆₄H₁₆", "forms_relaxed_by_dft": 1, "bonded_neighbours_Å": {"Ga54": "N36 1.93, N68 1.94, N52 1.94, N56 1.95"}, "bader_charges_e": {"Ga54": 1.6}, "gap_eV": {"r²SCAN+rVV10": 4.03, "HSE06-D3(BJ)": 4.75}, "band_edges_from_the_vacuum_eV": {"r²SCAN+rVV10": {"highest_filled": -6.1, "lowest_empty": -2.07}, "HSE06-D3(BJ)": {"highest_filled": -6.59, "lowest_empty": -1.83}}, "dipole_e_Å": 0.76, "positions_Å": "N36 6.26 1.90 15.11; N52 9.01 1.89 13.50; Ga54 7.17 2.51 13.51; N56 7.17 4.46 13.50; N68 6.25 1.89 11.92"}, {"state": "Ga in the fifth atomic layer", "formula": "Al₆₃GaN₆₄H₁₆", "forms_relaxed_by_dft": 1, "bonded_neighbours_Å": {"Ga74": "N88 1.94, N71 1.94, N56 1.94, N76 1.95"}, "bader_charges_e": {"Ga74": 1.6}, "gap_eV": {"r²SCAN+rVV10": 4.06, "HSE06-D3(BJ)": 4.79}, "band_edges_from_the_vacuum_eV": {"r²SCAN+rVV10": {"highest_filled": -6.13, "lowest_empty": -2.07}, "HSE06-D3(BJ)": {"highest_filled": -6.62, "lowest_empty": -1.83}}, "dipole_e_Å": 0.74, "positions_Å": "N56 7.19 4.38 13.54; N71 4.43 4.38 11.96; Ga74 6.27 5.00 11.95; N76 6.27 6.95 11.96; N88 7.18 4.38 10.35"}]}, "run_times": ["r²SCAN+rVV10 relaxation in VASP, with the learned potential PET-MAD choosing the steps, 5 runs (144 atoms): 733 to 1,638 s each on 32 vCPUs (AMD EPYC).", "r²SCAN+rVV10 single point in VASP, after a rough start in RPBE, 5 runs (144 atoms): 323 to 553 s each on 32 vCPUs (AMD EPYC, Intel Xeon).", "rev-vdW-DF2 single point in VASP, after a rough start in RPBE, 5 runs (144 atoms): 302 to 1,074 s each on 16 vCPUs (AMD EPYC).", "RPBE single point in VASP, after a rough start in RPBE, 5 runs (144 atoms): 299 to 534 s each on 16 vCPUs (AMD EPYC).", "HSE06-D3(BJ) single point in VASP, after a rough start in RPBE, 5 runs (144 atoms): 1,390 to 2,506 s each on 32 vCPUs (AMD EPYC)."]}